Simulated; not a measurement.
{"formula": "SrRh2Sb", "space_group": "R-3m", "property": "plasma frequency and Fermi velocity", "method": {"name": "r²SCAN", "program": "The DFT code and BoltzTraP2 26.3.1", "known_error": "In our tests on 28 metals, its plasma frequencies missed the measured ones by 13% in the median and were mostly too high, most of all in the magnets Fe and FeSn, at 1.7 and 2.6 times the measured."}, "notes": ["BoltzTraP2 interpolated the bands from 638 irreducible k-points. The sums over the Fermi surface are at 300 K, without spin–orbit coupling. The plasma frequency is Drude's, unscreened. All electrons are taken to have one mean free path λ, which isn't calculated. Correlations that make electrons heavier are left out."], "values": {"plasma_frequency_eV": 3.36, "rms_fermi_velocity_1e5_m_per_s": 4.3, "resistivity_times_mean_free_path_1e-16_ohm_m2": 20.7, "lowest_plasma_frequency_eV": 0.92, "highest_plasma_frequency_eV": 4.06, "resistivity_times_mean_free_path_along_best_axis_1e-16_ohm_m2": 14.4, "resistivity_times_mean_free_path_along_worst_axis_1e-16_ohm_m2": 161}, "structure": {"cell": {"a": 4.497, "c": 15.854}, "sites": [["Sr", "3a", 0, 0, 0], ["Rh", "6c", 0, 0, 0.1954], ["Sb", "3b", 0, 0, 0.5]], "relaxed_in": "r²SCAN", "starting_structure": "a calculated one from the Alexandria database"}, "ground_state": {"method": "r²SCAN", "program": "dft", "energy_above_hull_meV_per_atom": 53, "magnetic_order": "none"}, "notes_on_the_results": {"notes": ["The plasma frequency is 4.06 eV in the ab plane and 0.92 along c, with a root mean square of 3.36. On their own k-mesh, these sums have 0.54 states per eV and atom at the Fermi level.", "The resistivity times λ is 14.4 × 10⁻¹⁶ Ω m² in the ab plane and 161 along c, with a harmonic mean of 20.7."]}, "run_times": {"this_property": ["r²SCAN single point with band energies, 4 runs (4 atoms, 675 k-points): from 14 s (bands at 101 k-points) to 44 s (bands at 320 k-points) on 4 vCPUs (Intel Xeon), summing to 2.0 min.", "r²SCAN single point with band energies (4 atoms, 675 k-points, bands at 638 k-points): 12 s on 16 vCPUs (Intel Xeon).", "BoltzTraP2, band interpolation and Boltzmann transport, 3 runs (4 atoms, 2 bands): from 5 s (101 irreducible k-points) to 5 s (638 irreducible k-points) on 4 vCPUs (Intel Xeon), summing to 15 s.", "Together these used 12 vCPU-minutes."]}}